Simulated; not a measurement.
{"formula": "BeSeO3·H2O", "space_group": "P2_12_12_1", "property": "relaxed structure and formation energy", "method": {"name": "r²SCAN", "program": "dft", "known_error": "On oxides and halides in our tests, it missed measured formation enthalpies by 0.07 eV per atom and volumes by 1% on average. Its competing phases and elements may have used any of our builds. Put on one zero, their energies agreed within 0.13 meV per atom in nine of ten, but about one magnetic run in fifty ended in another state."}, "notes": ["A learned potential took the relaxation's first steps, and DFT finished it. No distortion of lower symmetry was looked for, except any that an order of spins or orbitals brings, so the crystal may be unstable against one.", "The hull is built from a list of measured and predicted phases of these elements, in the same method. Most of those were relaxed by a learned potential and then loosely by DFT, which in a few left the potential's cell as it was.", "The formation energy leaves out zero-point energy, which matters with so much hydrogen.", "A label such as H1 counts that element's sites, in the structure's order.", "The formation energy is relative to hcp Be, H₂ molecules, trigonal Se and O₂ molecules.", "Our list of phases has no other structure of this formula, so none was compared.", "The gap in r²SCAN is typically 20 to 30% too narrow, by our tests."], "structure": {"cell": {"a": 5.593, "b": 7.524, "c": 7.819}, "sites": [["Be", "4a", 0.114, 0.2383, 0.2323], ["H", "4a", 0.1325, 0.5918, 0.5588], ["H", "4a", 0.2269, 0.5381, 0.1845], ["Se", "4a", 0.2077, 0.0842, 0.5764], ["O", "4a", 0.091, 0.0874, 0.0836], ["O", "4a", 0.1614, 0.767, 0.2117], ["O", "4a", 0.21, 0.8302, 0.8841], ["O", "4a", 0.2336, 0.4152, 0.142]], "relaxed_in": "r²SCAN", "before_relaxation": {"source": "a calculated one from the Materials Project", "space_group": "P2_12_12_1", "cell": {"a": 5.718, "b": 7.628, "c": 7.952}, "sites": [["Be", "4a", 0.1111, 0.2321, 0.2337], ["H", "4a", 0.1458, 0.5954, 0.5562], ["H", "4a", 0.2176, 0.5308, 0.1841], ["Se", "4a", 0.2128, 0.0875, 0.5774], ["O", "4a", 0.0828, 0.0815, 0.0872], ["O", "4a", 0.1592, 0.7575, 0.2077], ["O", "4a", 0.2109, 0.8319, 0.8823], ["O", "4a", 0.2236, 0.4088, 0.1403]]}}, "values": {"formation_energy_eV_per_atom": -1.449, "energy_above_hull_meV_per_atom": 0, "cohesive_energy_eV_per_atom": 4.24, "band_gap_eV": 5.45, "gap_is_direct": true, "least_direct_gap_eV": 5.45, "density_g_per_cm3": 3.11, "volume_Å3_per_atom": 10.28, "magnetic_order": "none", "dimensions_of_bonding": 3, "is_polar": false, "nearest_neighbours_Å": {"H–O": 0.98, "Be–O": 1.62, "Se–O": 1.7}, "neighbours": {"Be": "4 O (1 at 1.62, 2 at 1.63 and 1 at 1.65 Å) [BeO₄ tetrahedron, angles 102 to 115°]", "H1": "1 O at 0.99 Å, facing 1 O at 1.67 Å (O–H···O 176°)", "H2": "1 O at 0.98 Å, facing 1 O at 1.77 Å (O–H···O 164°)", "Se": "3 O (1 at 1.70 and 2 at 1.71 Å) [SeO₃ trigonal pyramid]", "O1, O2 and O3": "1 Be at 1.62 to 1.63 Å and 1 Se at 1.70 to 1.71 Å", "O4": "2 H at 0.98 and 0.99 Å (107° apart) and 1 Be at 1.65 Å"}, "shortest_distances_of_other_pairs_Å": {"Be–Be": 3.98}, "lowest_mixture_of_other_formulas": [{"formula": "BeSe2O5", "space_group": "P-1", "share_of_atoms": 0.5, "formation_energy_eV_per_atom": -1.293, "structure_is_by_analogy": true}, {"formula": "Be(OH)2", "space_group": "P2_12_12_1", "share_of_atoms": 0.312, "formation_energy_eV_per_atom": -1.826, "structure_is_from": "the Materials Project"}, {"formula": "H2O", "space_group": "Cmc2_1", "share_of_atoms": 0.188, "formation_energy_eV_per_atom": -1.045, "structure_is_from": "the Materials Project"}], "energy_above_that_mixture_meV_per_atom": -36}, "notes_on_the_results": {"notes": ["Through its 4 O, Be shares corners with 3 Se. Through its 3 O, Se shares corners with 3 Be.", "The relaxed crystal is itself among the listed phases, one from the Materials Project, and the Materials Project or the COD lists a sample in its space group.", "No moments survive from a start with parallel spins.", "The band gap is direct, at Γ."]}, "run_times": {"relaxation_and_ground_state": ["The learned potential PET-MAD, first guess at the structure, which DFT may not use (32 atoms): 19 s on 4 vCPUs (AMD EPYC).", "r²SCAN single point (32 atoms, 36 k-points, spin-polarised): 30 s on 4 vCPUs (AMD EPYC).", "r²SCAN single point (32 atoms, 120 k-points): 13 s on 16 vCPUs (AMD EPYC).", "r²SCAN relaxation (32 atoms, 36 k-points, 8 steps): 16 s on 16 vCPUs (AMD EPYC).", "r²SCAN single point with band energies (32 atoms, 36 k-points, bands at 55 k-points): 15 s on 16 vCPUs (AMD EPYC).", "r²SCAN single point with band energies (32 atoms, 36 k-points, bands at 4 k-points): 21 s on 4 vCPUs (AMD EPYC).", "Together these used 16 vCPU-minutes."]}}